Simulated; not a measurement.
{"property": "core-level binding energies and their shifts (XPS)", "surface": "hydroxylated bixbyite In₂O₃(111), with 3.4 bridging OH per nm²", "species": "What this step leaves on the surface.", "step": "First ligand exchange, on hydroxylated bixbyite In₂O₃(111), with 3.4 bridging OH per nm²: MoO₂Cl₂ binds at O–H and loses Cl as HCl", "equation": "O–H* + MoO₂Cl₂ → O–MoO₂Cl* + HCl", "notation": "A star marks what is bound to the surface.", "molecules": ["MoO₂Cl₂, dichlorodioxomolybdenum", "HCl, hydrogen chloride"], "structure_from": "r²SCAN+rVV10 in our DFT code relaxed it, after a search with a learned potential. In that functional the step's energy is -1.32 eV, where a negative one is downhill. That doesn't show that the step occurs, and the product may have lower forms.", "series": ["Core levels after a step on several surfaces: MoO₂Cl₂ binds at X–H and loses Cl as HCl, changing the surface"], "slab": "The slab was cut from the bulk crystal, with 3 trilayers, of which the lowest is held. Water was split on it, at places that were sought with the learned potential PET-MAD and ranked in r²SCAN+rVV10. Its back has the same ending, which is held too. Here its cell has 80 O, 48 In, 11 H, Mo and Cl in all, on 1.78 nm², which makes 0.56 of the added species per nm².", "definition": "A binding energy is the energy that takes one electron out of that atom's core shell, with the other electrons relaxed and the nuclei held, as in the main line of an X-ray photoelectron spectrum (XPS). It counts from the clean face's vacuum level, with the substrate's own lines held where they are on the clean face, as spectra are aligned in practice. A measured spectrum counts from the sample's Fermi level, and so lies several eV lower, so it's the distances between the lines here, the substrate's included, that compare with one. A shift is this line less the other, so that a positive one is a higher binding energy. Its initial-state part is the change in the depth of the shell's Kohn–Sham level without a hole, and its final-state part is the rest, which is negative where the hole is better screened. Satellites, multiplets and vibrations are left out.", "method": "Plane-wave PAW DFT in VASP 6.6.1, in r²SCAN, HSE06 and PBEsol, all on that one structure, with a cutoff of 450 eV, real-space projectors, Gaussian smearing of 0.05 eV, the Γ point, and the Coulomb kernel cut off across the vacuum. The PAW files are O, In_d, H, Mo_sv and Cl_GW. Each energy is the difference of two self-consistent total energies, with and without the hole (ΔSCF). The hole is spherical and has no spin, and the rest of the core is frozen. The runs have no spin. The electron leaves the slab. Our own classical correction turns the thin slab, with a hole in every cell, into a thick solid with one hole. It treats the hole as a charge in a layered dielectric (after Komsa and Pasquarello, Phys. Rev. Lett. 110, 095505, 2013), whose permittivity is the slab's own answer to a field in r²SCAN. With a hole the bands' fillings are held, with few or no empty bands, so VASP's warnings of too few bands and of their order are expected. The energy is minimised until a step gains under 3 meV, or for at most 16 steps (twice, if those still gain over 30), in PBEsol from the ground state's orbitals, and then in each other functional from the last one's. That aims at the state which grows out of the ground state, though where the hole pulls an empty level down, electrons can drift into it. Charges are Bader's, from critic2, and count the hole's own. They're only a rough guide to a shift, since a hole makes its atom's basin swell, and the border between two atoms of one element moves easily. So a species' gain of Bader electrons overstates what the hole draws from the slab, most of all where its atom is bonded to the surface. A bond here is a distance within about 0.4 Å of the sum of two covalent radii.", "scale": "", "known_errors": "Our lab check was on OH, water and small molecules on oxides, half of them on TiO₂. r²SCAN missed 14 measured shifts between two lines of one element in one sample by 0.30 eV on average, or 11% of their mean size (HSE06 by 0.31 eV and PBEsol by 0.29 eV), and by 1.1 at most, and had the right sign in 14 of the 14 of 0.2 eV or more. It missed 4 distances between lines of unlike elements by 0.34 eV on average, or 0.16% (HSE06 by 0.26 eV and PBEsol by 0.53 eV), and by 0.5 at most. That met our own marks. It had no case like this one, with such a species on this sort of substrate, so these values' errors may be larger. A transition metal's own line in a compound is less sure: r²SCAN missed 6 measured shifts of Ti, Cr, Fe and Co between gases by 0.45 eV on average, or 18% (HSE06 by 0.30 eV). The scale of Mo and In is set in a metallic crystal, and carries over to other materials less well. On such scales r²SCAN's binding energies of gases were off from measurements by -0.1 to +0.1 eV for Sn, -1.2 to -0.3 eV for Ti, -1.1 to -0.3 eV for Cr, +0.3 to +0.4 eV for Fe and +0.2 to +0.9 eV for Co (at most 0.3%), and no other element was tested. A distance between such a line and another element's has that error too, and shifts between like compounds should be surer. On the molecules by which we chose the PAW files, r²SCAN's shifts differed on average from those of all-electron PySCF, whose whole core relaxes, by 0.17 eV for Mo (3%; 4 molecules; 0.04 eV in the final-state part alone), 0.03 eV for O (2%; 8 molecules; 0.05 eV in the final-state part alone), 0.09 eV for Cl (3%; 7 molecules; 0.03 eV in the final-state part alone) and 0.04 eV for In (2%; 3 molecules; 0.08 eV in the final-state part alone). In tests on a few insulators and semiconductors, a line moved by 0.03 eV on average and 0.16 at most with the holes twice as far apart, at the same coverage (21 holes, in PBEsol); by 0.03 eV on average and 0.10 at most with a thicker slab (9 holes, in PBEsol); by 0.01 eV on average and 0.08 at most with a finer k-mesh (15 holes, in PBEsol); by 0.03 eV on average and 0.13 at most with a cutoff of 600 eV and exact projectors (9 holes, in r²SCAN). Between our thin slabs of one compound, the distance of the substrate's own lines from each other varies by up to about 0.4 eV (0.7 in SrTiO₃). No shift of a surface species from a free molecule was checked against measurements, and such a one also has the error of the face's vacuum level. The lines are for this coverage, and include the field of the species in the other cells. In three PBEsol tests outside metals, a quarter of the coverage moved a line by 0.14 to 0.37 eV, or 14 to 27% of the species' change to the vacuum level. A line also depends on its structure: bonds 0.02 Å shorter moved one molecule's Hf 4f by 0.22 eV.", "substrate": {"about": "Its own lines are of a hole on one atom near the clean slab's middle, which is only 4 Å under its outermost atoms, moved by their initial-state shifts to the mean of that element's atoms there.", "binding_energy_eV": {"In 3d5/2": {"r²SCAN": 448.24, "HSE06": 448.26, "PBEsol": 448.19}, "O 1s": {"r²SCAN": 533.87, "HSE06": 533.83, "PBEsol": 534.06}}, "standard_deviation_of_those_atoms'_levels_in_r²SCAN_eV": {"In": 0.26, "O": 0.22}, "electronic_permittivity_in_the_slab's_middle_in_r²SCAN": 4.3, "change_of_the_vacuum_level_from_the_clean_face's_in_r²SCAN_eV": 0.28}, "lines": [{"line": "Mo 3d5/2", "atom": "Mo1", "which_is": "Mo in ClMoO2, bonded to 2 O and Cl, and to O of the surface", "atoms_like_it_with_itself": 1, "bond_lengths_ang": {"O": [1.73, 1.74], "Cl": [2.26], "surface O": [1.72]}, "height_over_the_clean_face's_outermost_heavy_atom_ang": 1.3, "doubt": "Its energy was slow to settle, probably as electrons drifted into a level that the hole pulls down. So every functional's value may include some or all of that transfer, and a measured line may be split, or lie higher. The functionals differ by over 1 eV, which is far more than usual.", "binding_energy_eV": {"r²SCAN": 236.96, "HSE06": 237.86, "PBEsol": 236.44}, "shifts": [{"from": "free MoO2Cl2's Mo bonded to 2 O and 2 Cl", "eV": {"r²SCAN": -2.66, "HSE06": -2.41, "PBEsol": -2.7}, "initial-state_part_in_r²SCAN_eV": -0.85, "final-state_part_in_r²SCAN_eV": -1.81}], "in_r²SCAN": {"bader_charge_without_and_with_the_hole_e": [2.56, 2.23], "species'_gain_of_bader_electrons_with_the_hole": 0.66, "correction_for_the_hole's_images_already_included_eV": 1.92}}, {"line": "O 1s", "atom": "O2", "which_is": "O in ClMoO2, bonded to Mo, and to In of the surface", "atoms_like_it_with_itself": 2, "bond_lengths_ang": {"Mo": [1.73], "surface In": [2.32]}, "height_over_the_clean_face's_outermost_heavy_atom_ang": 0.6, "doubt": "Its energy was slow to settle, probably as electrons drifted into a level that the hole pulls down. So every functional's value may include some or all of that transfer, and a measured line may be split, or lie higher. ", "binding_energy_eV": {"r²SCAN": 535.89, "HSE06": 535.96, "PBEsol": 535.91}, "shifts": [{"from": "the substrate's own line", "eV": {"r²SCAN": 2.02, "HSE06": 2.13, "PBEsol": 1.85}, "initial-state_part_in_r²SCAN_eV": 1.85, "final-state_part_in_r²SCAN_eV": 0.17}, {"from": "free MoO2Cl2's O bonded to Mo", "eV": {"r²SCAN": -2.51, "HSE06": -2.48, "PBEsol": -2.56}, "initial-state_part_in_r²SCAN_eV": -1.16, "final-state_part_in_r²SCAN_eV": -1.35}], "in_r²SCAN": {"bader_charge_without_and_with_the_hole_e": [-0.94, -0.61], "species'_gain_of_bader_electrons_with_the_hole": 0.36, "correction_for_the_hole's_images_already_included_eV": 1.98}}, {"line": "Cl 2p3/2", "atom": "Cl3", "which_is": "Cl in ClMoO2, bonded to Mo", "atoms_like_it_with_itself": 1, "bond_lengths_ang": {"Mo": [2.26]}, "height_over_the_clean_face's_outermost_heavy_atom_ang": 3.6, "binding_energy_eV": {"r²SCAN": 204.69, "HSE06": 204.83, "PBEsol": 204.62}, "shifts": [{"from": "free MoO2Cl2's Cl bonded to Mo", "eV": {"r²SCAN": -1.86, "HSE06": -1.76, "PBEsol": -1.95}, "initial-state_part_in_r²SCAN_eV": -0.85, "final-state_part_in_r²SCAN_eV": -1.01}], "in_r²SCAN": {"bader_charge_without_and_with_the_hole_e": [-0.52, 0.13], "species'_gain_of_bader_electrons_with_the_hole": 0.29, "correction_for_the_hole's_images_already_included_eV": 2.22}}, {"line": "In 3d5/2", "atom": "In4", "which_is": "surface In bonded to 5 O, and to O of the species", "atoms_like_it_with_itself": 2, "bond_lengths_ang": {"O": [2.11, 2.12, 2.19, 2.23, 2.26], "species O": [2.32]}, "height_over_the_clean_face's_outermost_heavy_atom_ang": -1.7, "binding_energy_eV": {"r²SCAN": 448.57, "HSE06": 448.59, "PBEsol": 448.49}, "shifts": [{"from": "the substrate's own line", "eV": {"r²SCAN": 0.33, "HSE06": 0.33, "PBEsol": 0.31}, "initial-state_part_in_r²SCAN_eV": 0.28, "final-state_part_in_r²SCAN_eV": 0.05}], "in_r²SCAN": {"bader_charge_without_and_with_the_hole_e": [1.93, 2.37], "range_of_the_like_atoms'_initial-state_shifts_from_this_one_eV": [0.0, 0.17], "correction_for_the_hole's_images_already_included_eV": 1.75}}, {"line": "O 1s", "atom": "O5", "which_is": "surface O bonded to In, and to Mo of the species", "atoms_like_it_with_itself": 1, "bond_lengths_ang": {"In": [2.29], "species Mo": [1.72]}, "height_over_the_clean_face's_outermost_heavy_atom_ang": 0.8, "doubt": "Its energy was slow to settle, probably as electrons drifted into a level that the hole pulls down. So every functional's value may include some or all of that transfer, and a measured line may be split, or lie higher. ", "binding_energy_eV": {"r²SCAN": 535.95, "HSE06": 536.03, "PBEsol": 535.98}, "shifts": [{"from": "the substrate's own line", "eV": {"r²SCAN": 2.08, "HSE06": 2.21, "PBEsol": 1.92}, "initial-state_part_in_r²SCAN_eV": 1.88, "final-state_part_in_r²SCAN_eV": 0.2}], "in_r²SCAN": {"bader_charge_without_and_with_the_hole_e": [-0.92, -0.6], "correction_for_the_hole's_images_already_included_eV": 2.0}}], "agreement_of_the_functionals": {"shifts_whose_sign_they_agree_on": 6, "shifts_whose_sign_they_disagree_on": 0, "their_mean_span": "0.19 eV, or 10% of the shifts' mean size"}, "clean_face's_top_atoms'_binding_energies_in_r²SCAN_eV": ["O bonded to H and 2 In, 0.0 Å deep: 535.39", "In bonded to 6 O, 1.2 Å deep: 448.66", "O bonded to H and 3 In, 0.3 Å deep: 536.43", "O bonded to 3 In, 0.8 Å deep: 533.67", "In bonded to 5 O, 1.3 Å deep: 448.44", "O bonded to 4 In, 2.2 Å deep: 533.57", "O bonded to 4 In, 1.9 Å deep: 534.00", "In bonded to 5 O, 1.7 Å deep: 448.78"], "structure": {"about": "In Å, with z along the outward normal. The atoms with lines are numbered, and the rest of the species and the slab's nearest atoms follow.", "cell_ang": [[14.324, 0.0, 0.0], [-7.162, 12.405, 0.0], [0.0, 0.0, 24.0]], "atoms": ["Mo1 0.00 0.00 0.00", "O2 -0.05 -1.54 -0.78", "Cl3 -0.03 -0.20 2.26", "In4 0.29 -2.03 -3.02", "O5 -1.35 0.90 -0.58", "O 1.41 0.84 -0.56", "O 2.05 -3.00 -2.34", "O -1.45 -0.85 -3.27", "O -0.29 -4.13 -3.24", "O 0.10 -2.09 -5.24", "O 1.82 -0.44 -3.52", "In 2.04 1.50 -2.67", "In -1.85 1.37 -2.77", "H 3.73 0.28 -0.76", "O 3.81 0.31 -1.72", "O -3.69 0.47 -2.29", "O -1.95 3.46 -2.19", "O 1.97 3.57 -2.10", "O 0.12 2.01 -3.36", "In 1.78 -0.79 -5.72", "In 3.60 -1.71 -2.94", "In 1.72 -5.05 -2.73", "In 0.00 -4.18 -5.59", "In -1.52 -0.64 -5.57"]}, "run_times": ["the ground state of a slab in VASP, in PBEsol and then r²SCAN and then HSE06, with its answer to a field (141 atoms): 4,741 s on 16 vCPUs (AMD EPYC).", "a core hole of a slab in VASP, in PBEsol and then r²SCAN and then HSE06, 5 runs (141 atoms): 2,328 to 5,898 s each on 16 vCPUs (AMD EPYC, Intel Xeon)."]}